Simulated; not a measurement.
{"formula": "Sr3PdCu3", "space_group": "C2/m", "property": "Bader charges", "method": {"name": "r²SCAN, with Bader's analysis of the density", "program": "our DFT code", "known_error": "In our tests on over 100 crystals, our DFT code's and VASP's mean charges of an element differed by 0.01 e in the median, and by about 0.3 e at most, in perchlorates, where our DFT code's match a calculation with all the electrons."}, "notes": ["Sites are numbered by element in the order of the structure's list, and are given only where an element's atoms differ by 0.05 e or more.", "A Bader charge is not an oxidation state: in a salt it's usually smaller, and in an alloy it also counts how the atoms share the space.", "Our own script averages the atoms' charges, and gives any maximum of the density on a bond between two like atoms of a non-metal or metalloid to those atoms.", "Electrons between the atoms, as in an electride, count as an atom's unless the density has a maximum there."], "values": {"mean_charges_e": {"Sr": 1.29, "Pd": -1.17, "Cu": -0.9}, "charges_of_unlike_sites_e": {"Sr1": 1.27, "Sr2": 1.22, "Sr3": 1.36, "Cu1": -0.52, "Cu2": -1.0, "Cu3": -1.17}, "mean_basin_volumes_Å3": {"Sr": 21.9, "Pd": 29.7, "Cu": 28.2}}, "structure": {"cell": {"a": 11.254, "b": 4.378, "c": 15.414, "beta": 108.52}, "sites": [["Sr", "4i", 0.0424, 0, 0.2692], ["Sr", "4i", 0.1746, 0, 0.5773], ["Sr", "4i", 0.3182, 0, 0.9052], ["Pd", "4i", 0.4046, 0, 0.1274], ["Cu", "4i", 0.0484, 0, 0.9413], ["Cu", "4i", 0.3461, 0, 0.2742], ["Cu", "4i", 0.4816, 0, 0.576]], "relaxed_in": "r²SCAN", "starting_structure": "a calculated one from the Alexandria database"}, "ground_state": {"method": "r²SCAN", "program": "our DFT code", "energy_above_hull_meV_per_atom": 51, "magnetic_order": "none"}, "run_times": {"this_property": ["Our DFT code, r²SCAN single point with Bader charges (14 atoms, 288 k-points): 19 s on 16 vCPUs (AMD EPYC)."]}}